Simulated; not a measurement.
{"formula": "CaCr2O4", "space_group": "Pmmn", "property": "refractive index and optical absorption", "method": {"name": "r²SCAN+U by independent particles, moved to HSE06's gap, without excitons, local fields, phonons or spin–orbit coupling", "program": "dft", "known_error": "We have no test on magnets, and in our tests on 54 other crystals with direct gaps over 1.2 eV, it missed the refractive index measured below the gap by 3% on average."}, "notes": ["In a magnet one shift for all transitions is crude, and those within an ion's own shell, which colour many such crystals, are missing.", "The onsets share the error of HSE06's gap. In our tests on 44 magnetic insulators of 3d metals, HSE06 missed the measured gap, mostly an edge of absorption, by 0.7 eV on average, and was usually too wide.", "The remaining notes are on the crystal's structure and ground state.", "A real form can lie above another if it is made at high pressure or temperature. DFT can also misrank two forms, as r²SCAN puts rutile above anatase, and hcp Co above bcc.", "In our tests on oxides, the gap in r²SCAN with a U missed measured ones by 0.5 eV on average, and was about as often too wide as too narrow.", "r²SCAN+U can choose the wrong magnetic order, or give one to a crystal that really has none."], "structure": {"origin_choice": 2, "cell": {"a": 5.852, "b": 11.034, "c": 5.075}, "sites": [["Ca", "2a", 0.25, 0.25, 0.1488], ["Ca", "2b", 0.25, 0.75, 0.4619], ["Cr", "4c", 0, 0, 0], ["Cr", "4e", 0.25, 0.0088, 0.5101], ["O", "4e", 0.25, 0.0985, 0.8439], ["O", "4e", 0.25, 0.5881, 0.18], ["O", "8g", 0.0031, 0.6006, 0.6647]], "relaxed_in": "r²SCAN+U (U = 1 eV on Cr)", "starting_structure": "a measured one from the Crystallography Open Database"}, "values": {"refractive_index_at_long_wavelengths": 1.99, "electronic_permittivity": 3.94, "refractive_index_at_589_nm": 2.03, "refractive_index_at_589_nm_by_polarisation": {"along a": 2.05, "along b": 1.97, "along c": 2.06}, "birefringence_at_long_wavelengths": 0.084, "birefringence_at_589_nm": 0.094, "abbe_number": 34, "onset_of_direct_absorption_at_1_per_μm_eV": 4.81, "onset_above_band_gap_eV": 0.09, "onset_of_direct_absorption_at_10_per_μm_eV": 5.13, "direct_absorption_at_589_nm_per_μm": 0, "efficiency_of_an_ideal_solar_cell_0.5_μm_thick_by_direct_absorption_percent": 0.0}, "ground_state": {"method": "r²SCAN+U", "program": "dft", "energy_above_hull_meV_per_atom": 11, "magnetic_order": "antiferromagnetic"}, "notes_on_the_results": {"notes": ["Every transition is moved up by 1.52 eV, which makes the least direct gap 4.78 eV, as in HSE06. The band gap in HSE06 is 4.73 eV, and without phonons nothing is absorbed between the two.", "The transition across r²SCAN+U's least direct gap is weak: its Kane energy 2|p|²/m is 0.03 eV, as a mean over polarisations (0.01 along a, 0.07 along b and 0.02 along c). Several states lie at each end, and the Kane energy is summed over those at one end. The first transition at that point whose mean Kane energy is 1 eV or more lies 2.08 eV higher.", "Some polarisation reaches 1 per μm at 4.79 eV, and at 4.93 eV all of them do, a spread of 0.14 eV. By axis, it is first reached at 4.93 eV along a, 4.79 eV along b and 4.82 eV along c.", "Up to 12 eV, the mean ε₂, smoothed, has peaks of 2.1 at 5.8 eV and 6.7 at 7.8 eV.", "The remaining notes are on the crystal's structure and ground state.", "The crystal lies 11 meV per atom above another structure of this formula, a measured one (COD 2002210) in space group Pnma."]}, "run_times": {"this_property": ["HSE06 single point with band energies (56 atoms, 8 k-points, bands at 7 k-points, spin-polarised): 2.0 min on 32 vCPUs (AMD EPYC).", "r²SCAN+U single point with independent-particle optics, 2 runs (56 atoms, 60 k-points, spin-polarised): 3.7 min (1 k-point for the optics, 202 empty bands) and 74 min (269 empty bands) on 16 vCPUs (AMD EPYC).", "Together these used 22 vCPU-hours."]}}